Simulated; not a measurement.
{"title": "A matched pair for the selective deposition of HfO₂: HfI₄, with no inhibitor, on oxidised Co and on SiO₂", "precursor": "HfI₄ [hafnium tetraiodide]", "series": ["Selective deposition: HfI₄ [hafnium tetraiodide], with no inhibitor, on two surfaces. The first is each member in turn, and the second is amorphous SiO₂ with 4.1 OH per nm²", "Selective deposition: each precursor, with no inhibitor, on two surfaces. The first is wurtzite CoO(0001) with 5.7 bridging OH per nm² (a model of cobalt's native oxide), and the second is amorphous SiO₂ with 4.1 OH per nm²"], "method": "Plane-wave PAW DFT, on periodic slabs. Learned potentials quenched any glass and proposed the poses and paths, and r²SCAN+rVV10 refined the lowest, so it gives the structures, bond lengths and charges. The other functionals' energies are single points on those structures, with hybrids only where the slab has a gap. A lower pose or path may exist, and only a few sorts of first reaction were searched.", "known_errors": "Such calculations failed our test of whether they predict a measured selectivity. A kinetic rule, which we fixed beforehand, turned their energies into a call of growth on one surface, on the other, or with no selectivity. It was right for 22 of 50 published cases (44%), where always saying “no selectivity” is right for 25. Of the 25 selective cases it got 6 and had 3 backwards, and it called 9 of the other 25 selective. Where all the functionals agreed it was right for 19 of 38. On 24 further cases it got 11, as does that same guess. This tests the slabs, the energies and that rule together, and says nothing of any one energy's accuracy. The simpler comparisons of rates that are given here weren't tested themselves, and neither they nor the methods' agreement should be read as a forecast of whether or where a film grows. Each surface is one small, ideal patch, which is taken to stay as it is. A rate is that of the most reactive site that was found, however scarce, so a face with few such sites can seem as reactive as one with many. Steps, grain boundaries, dirt, later reactions, the precursor's decomposition in the gas and the growth of nuclei are left out, so a ratio of first steps' rates isn't a film's selectivity. This method's transition states missed our check against measurements: r²SCAN+rVV10 put 18 of 19, mostly of small molecules on silicon and metals, lower against the gas than experiments do, and was off by 0.38 eV on average (76% of their mean size, or 3.7 decades in a rate at 250 °C), and rev-vdW-DF2 by 0.30 eV (59%). A second check judged r²SCAN+rVV10's mean errors by pass marks that we fixed beforehand. Its measurements are mostly of small molecules, and its desorptions mostly of weakly bound ones, near 200 K. The 55 free-energy barriers to desorption from metals were 22% off, mostly too high, which passes, but is no better than guessing one value for all (rev-vdW-DF2 was 30% off, mostly too low, and misses). Without Au and Ag r²SCAN+rVV10's error is 32%, which would miss. The 31 on bare oxides and graphite were 18% off, which passes (rev-vdW-DF2 was 29% off, and misses). The 20 prefactors of desorption were 1.5 decades off, mostly too high, which only just passes, but is no better than guessing one value for all. The 16 free-energy barriers to a first reaction on metals were 26% off, mostly too low, which misses (rev-vdW-DF2 was 26% off, mostly too low, and misses). The 14 free-energy barriers to a layer's decomposition on metals were 51% off, mostly too high, which misses, and is no better than guessing one value for all (rev-vdW-DF2 was 50% off, and misses). The worst was four times too high, in a perfect layer that left its fragments no free site, and 3 more layers gave no value. The 10 chances that a precursor reacts at a collision were 4.2 decades off, too high in 8, which misses, and is no better than guessing one value for all (rev-vdW-DF2 was 4.0 decades off, too high in 8, and misses). About half of those references are our estimates from the dose that saturates a face, whereas the calculation is for its best site. The 12 chances that H₂ or CH₄ reacts at a collision with a metal were 1.6 decades off, too high in 12, which passes (rev-vdW-DF2 was 1.0 decades off, too high in 10, and passes). The 43 full layers' densities were 27% off, which misses. On metals the outcome was right for 42 of 43 molecules that react on heating, and 18 of 27 that leave whole, which misses. Another 5 of its slowest cases hadn't ended. No rate was checked for a precursor of Mo, Ru or Hf, on a native oxide, or for any precursor on a layer. On the cobalt oxide, rev-vdW-DF2 and optB88-vdW nearly close the slab's gap (to 0.1 and 0.2 eV, against 0.9 in r²SCAN+rVV10 and 2.6 in HSE06-D3(BJ)), so their values there deserve less trust. For two layers' loss by heat they put the products 0.4 to 1.1 eV (18 to 36%) below r²SCAN+rVV10's, where HSE06-D3(BJ) put them 0.3 eV above. The SiO₂ slab isn't in its lowest form. The values here count from the slab as it was prepared, unless they say otherwise.", "definitions": "Energies are electronic ones, in eV, with no zero-point term. A binding energy, a top and a reaction energy count from the surface and the molecule apart, and are negative where they lie lower. A reaction's top is its highest saddle, or what stands in for one, and its products may lie higher still. Its barrier is that top above the whole molecule's bound state, as it's given. No barrier was searched between that state and the gas or a path's start, so the desorption barrier is taken as the binding's size. A reaction's values are those of the site where its path was followed, and its product may lie lower at another. A table of the fastest reaction's rates takes each method's own fastest at each temperature. A star marks what is bound to the surface, and ·H a molecule or ligand that has taken up a hydrogen.", "rates": {"about": "Rates are by transition-state theory, from each named method's energies on r²SCAN+rVV10's structures, with a value for each temperature. The spread is the range of the methods' logarithms. rev-vdW-DF2 and optB88-vdW are close kin, so their agreement shows little. Gases are ideal, with their translation, rigid rotation, symmetry number and spin. Calculated vibrations are r²SCAN+rVV10's harmonic ones, of the whole molecule and of the surface's light atoms that it engages. A small imaginary one counts as real, and any under 50 cm⁻¹ is raised to that. Estimated vibrations come from a rule of ours, which turns a gas's rigid motions into soft vibrations and is fitted to calculated ones, so their prefactors are only typical ones. On 919 calculated states, most of them outside that fit, it misses the free energy's thermal part by 12% on average (about 13-fold in a rate at 280 °C), and by far more with bulky ligands, so it's shifted to match a like calculated state where there is one. Every site is taken to cover 0.2 nm², to match the calculated one, to ignore its neighbours and to trap each molecule that strikes it while it's empty. Desorption follows from that by detailed balance. “At once” marks a constant over kT/h, about 10¹³ s⁻¹, where this theory fails and no spread is given. A reaction's rate is how fast an unreacted site is converted for good, if that were its only reaction. A product can fall back until its by-product leaves, or until a further step uses it up, which is assumed to take a second. Only the time that a site spends unreacted is counted, so a rate can exceed that step's. The rate includes the wait for a molecule, so it can't exceed the collisions, and methods that all reach that limit may still differ on the barrier. Tunnelling, other conformers and a weakly bound molecule's free gliding are left out, so the spread isn't the whole error. These are single steps on an ideal face, and not rates of growth.", "celsius": [150, 250, 350], "pressures_Pa": {"precursor": 10}}, "surfaces": {"oxidised Co": {"is": "wurtzite CoO(0001) with 5.7 bridging OH per nm² (a model of cobalt's native oxide)", "note": "A real native oxide is disordered, has the metal beneath it, and is closer to Co(OH)₂ and rock-salt CoO, whose Co has six bonds. Wurtzite stands in for those because a rock-salt slab had several orbital states within about 0.1 eV, between which repeated runs differed. No Hubbard U is applied to Co.", "slab's_band_edges_from_the_vacuum_eV": {"r²SCAN+rVV10": {"highest_filled": -4.19, "lowest_empty": -3.25}, "HSE06-D3(BJ)": {"highest_filled": -5.26, "lowest_empty": -2.65}}}, "SiO₂": {"is": "amorphous SiO₂ with 4.1 OH per nm²", "note": "This is one patch of 1.5 nm² of one glass, whose sites differ from each other and from other patches'. It has strained small rings, and hollows about 5 Å deep.", "its_form_here": "These are the values of another form of the surface, 0.02 eV below the prepared one in r²SCAN+rVV10, to which it relaxed once a molecule was taken off.", "slab's_band_edges_from_the_vacuum_eV": {"r²SCAN+rVV10": {"highest_filled": -7.92, "lowest_empty": -1.74}, "HSE06-D3(BJ)": {"highest_filled": -8.86, "lowest_empty": -1.55}}}}, "precursor_on_the_clean_surfaces": {"SiO₂": {"cell": "1.45 nm², 101 atoms before the gas, 1×1 k-points and 540 eV", "whole_molecule": {"held_by": "2 bonds between its Hf and the face's O and 1 hydrogen bond between its I and the face's H", "shortest_distances_Å": {"its Hf to the face's O": 2.27, "its I to the face's H": 2.64}, "its_most_stretched_bond": "Hf–I, by 6%", "bader_charge_of_the_bound_molecule_e": -0.02, "binding_energy_eV": {"r²SCAN+rVV10": -1.35, "rev-vdW-DF2": -1.09, "optB88-vdW": -1.35, "HSE06-D3(BJ)": -1.64, "ωB97M-V": -1.52, "spread": "0.55 eV (41%)"}, "vibrations": "calculated", "desorption": {"log10_prefactor_per_second_at_250_C": 18.6, "log10_rate_constant_per_second": {"r²SCAN+rVV10": [3.4, 6.3, 8.3], "rev-vdW-DF2": [6.5, 8.8, 10.4], "optB88-vdW": [3.4, 6.3, 8.3], "HSE06-D3(BJ)": [0.0, 3.5, 5.9], "ωB97M-V": [1.4, 4.7, 6.9], "spread": [6.5, 5.3, 4.5]}}}, "fastest_reaction_by_r²SCAN+rVV10_at_250_C": {"equation": "O–H* + HfI₄ → O–HfI₃* + HI", "sort": "exchange of its I with the face's O–H", "lengths_at_its_top_Å": {"O–H, parting": 1.35, "H–I, forming": 1.8, "Hf–O, forming": 2.02}, "the_same_with_the_product_settled_to_a_lower_form_which_the_rates_do_not_use_eV": {"r²SCAN+rVV10": -0.7, "rev-vdW-DF2": -0.58, "optB88-vdW": -0.75, "HSE06-D3(BJ)": -0.79, "ωB97M-V": -0.87, "spread": "0.29 eV (41%)"}, "desorption_barrier_of_the_by_product_eV": {"r²SCAN+rVV10": 0.32, "rev-vdW-DF2": 0.29, "optB88-vdW": 0.37, "HSE06-D3(BJ)": 0.41, "ωB97M-V": 0.3, "spread": "0.12 eV (38%)"}, "vibrations": "calculated", "log10_prefactor_per_second_at_250_C": 13.8}}}, "comparison": {"about": "These are calculated steps on ideal slabs, and no forecast of whether or where a film grows, even where the methods agree. A rule that we built on such steps called 22 of 50 published cases of selective deposition rightly (44%), where always saying “no selectivity” gets 25. What follows comes from the same states as the rates above. The precursor's uptake is how often an empty site gains it for at least a second. Where the bound molecule stays that long, every collision is assumed to count, less any that a calculated saddle before that state turns back. Otherwise it's the collisions times the chance of its likeliest reaction that leaves its central atom there. It has a range where a product can fall back or carry that atom off, or where the whole molecule, if it ignored its neighbours, would fill most sites but leaves within a second, as the further step that uses that state up takes a second or no time. Where r²SCAN+rVV10 has a by-product leave within that second, its calculated exit is the further step, and gives no range.", "log10_of_the_precursor's_uptake_on_oxidised Co_over_that_on_SiO₂": {"r²SCAN+rVV10": [0.0, 0.0, 0.0], "rev-vdW-DF2": [0.0, 0.0, 0.2], "optB88-vdW": [0.0, 0.0, 0.0], "HSE06-D3(BJ)": [0.0, 0.0, 0.0], "spread": [0.0, 0.0, 0.2]}, "at_250_C": "By r²SCAN+rVV10, on oxidised Co the precursor binds by 4.1 eV and stays, and is assumed to be taken up at every collision, which is an upper limit, as any barrier on its way in is left out. On oxidised Co the face has to rearrange to reach its bound state. On SiO₂ the precursor is taken up by reacting (O–H* + HfI₄ → O–HfI₃* + HI), at about 10^4 s⁻¹. Its calculated uptake is within tenfold on the two by all 4 methods. It's over 1 s⁻¹ on both by all 4 methods."}, "run_times": {"about": "Measured hours of all the calculations that this pair draws on, most of which other records share. A card is a GPU.", "programs": ["dft", "dft", "PET-MAD-S 1.6.0", "PET-OMat-S 1.0.0", "simple-dftd3 1.7"], "r²SCAN+rVV10": {"core_hours": 543.16, "card_hours": 1.19}, "rev-vdW-DF2": {"core_hours": 14.64}, "optB88-vdW": {"core_hours": 29.0}, "HSE06-D3(BJ)": {"core_hours": 89.16, "card_hours": 0.05}, "ωB97M-V": {"core_hours": 6.67, "card_hours": 0.06}, "searches, and other runs": {"core_hours": 122.02, "card_hours": 0.13}}}